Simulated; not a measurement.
{"formula": "Sr4Zr4O11", "space_group": "Pm", "property": "orbital make-up of the electronic states", "method": {"name": "r²SCAN, with Löwdin's projections of the states", "program": "our DFT code", "known_error": "In our tests on 61 crystals, our DFT code and VASP agreed within 0.05 eV on a centre and 1 point on a share nine times in ten, but another choice of orbitals often changes a share by 10 to 60% of itself, and typically moves a centre by 0.1 eV, or by 0.3 for an early metal's d and 0.7 for a metal's p."}, "notes": ["Our DFT code projects the states on free atoms' orbitals, made orthogonal by Löwdin's method, and our own script averages over energy, so counts and shares are approximate.", "A shell's centre is the mean energy of the middle 80% of its filled states, over all its element's atoms, and its marks are the means around their 10% and 90% points. Its count includes its share of the bonds, so a formally empty shell has one too.", "What a shell has below the lowest energy that is counted, as in the 2s bands of N, O and F, is left out, so its count can be short.", "Energies are from the valence-band top, and states are counted down to −12 eV. A shell may have gaps between its marks, so its centre is a mean and needn't be a level. Weight in a distant band can pull a mark far out, and the centre too.", "The shares of the highest filled and the lowest empty state are means over any states that are degenerate with them. Those within 0.3 eV can differ, since a flatter band nearby can outweigh that state.", "The empty d shell of Sr is projected on for the shares, and not for the counts.", "The d shell of Sr is wide enough to take in part of the neighbours' states, so its weight in the filled states can be too high."], "caution": "Some of these results are doubtful; see the notes after them.", "values": {"filled_shells": {"Zr 4d": {"electrons_per_atom": 1.9, "centre_eV": -6.46, "lower_mark_eV": -7.5, "upper_mark_eV": -3.2}, "O 2p": {"electrons_per_atom": 5.1, "centre_eV": -5.67, "lower_mark_eV": -7.2, "upper_mark_eV": -4.5}}, "shares_within_0.3_eV_of_the_valence_band_top_percent": {"Zr 4d": 36, "Sr 4d": 14, "O 2p": 13, "the rest": 37}, "shares_within_0.3_eV_of_the_conduction_band_bottom_percent": {"Zr 4d": 84, "Sr 4d": 9, "O 2p": 5, "the rest": 2}, "shares_of_the_highest_filled_state_percent": {"Zr 4d": 40, "O 2p": 15, "Sr 4d": 5, "the rest": 40}, "shares_of_the_lowest_empty_state_percent": {"Zr 4d": 89, "Sr 4d": 8, "O 2p": 2, "the rest": 1}}, "structure": {"cell": {"a": 5.8, "b": 8.219, "c": 5.841, "beta": 90.09}, "sites": [["Sr", "1a", 0, 0, 0], ["Sr", "1a", 0.4911, 0, 0.5046], ["Sr", "1b", 0.4974, 0.5, 0.4575], ["Sr", "1b", 0.9775, 0.5, 0.942], ["Zr", "2c", 0.4949, 0.2492, 0.9752], ["Zr", "2c", 0.9938, 0.2507, 0.4728], ["O", "1a", 0.5713, 0, 0.9492], ["O", "1a", 0.9277, 0, 0.4508], ["O", "1b", 0.0622, 0.5, 0.492], ["O", "2c", 0.2116, 0.2134, 0.7583], ["O", "2c", 0.2835, 0.2164, 0.2567], ["O", "2c", 0.7112, 0.2834, 0.6877], ["O", "2c", 0.7797, 0.2866, 0.1867]], "relaxed_in": "r²SCAN", "starting_structure": "a calculated one from the Open Quantum Materials Database"}, "ground_state": {"method": "r²SCAN", "program": "our DFT code", "energy_above_hull_meV_per_atom": 57, "magnetic_order": "none"}, "notes_on_the_results": {"notes": ["The rest of the states lies in shells that aren't named, such as most elements' outer s, or in no orbital, as between the atoms. At the highest filled state it is so large that the named shells are a poor description. Most metals' empty p shells aren't projected on, so their neighbours' counts and shares take in part of that weight.", "The remaining notes are on the crystal's structure and ground state.", "In r²SCAN, a gap as narrow as this crystal's is often half the real one, or less."]}, "run_times": {"this_property": ["Our DFT code, r²SCAN single point with density of states, 2 runs (19 atoms, 100 k-points, 700-point k-mesh for the density of states): 60 to 82 s each on 16 vCPUs (AMD EPYC).", "Of these, the runs added for the analysis of the shells (methods run: r²SCAN) used 22 vCPU-minutes.", "Of these, the runs added for the analysis of the band edges (methods run: r²SCAN) used 16 vCPU-minutes.", "A calculation may also rest on runs that weren't added for it."]}}